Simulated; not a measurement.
{"series": "A free film of tetragonal (P4₂/nmc) HfO2 with (100) faces, at its crystal's own lattice, bare", "what_changes": "the thickness", "about": "These values are gathered from the members' own records, and the series may have further members that aren't given here. A pair of members is compared in the methods that have both. The methods disagree on it if two put it in opposite orders, each by more than any stated margin, and it's otherwise too close to tell if one is within that margin. Signs are counted likewise. A percentage is null where the mean size is within the margin. Agreement between methods doesn't show that they're right.", "quantities": [{"quantity": "the mean surface energy of its two faces, in J/m²", "methods_and_checks": ["Single points, in VASP unless another code is named, on r²SCAN+rVV10 structures that the learned potential PET-MAD searched, at 0 K with static nuclei. One-shot HSE06 is HSE06's energy and levels on r²SCAN+rVV10's orbitals, without self-consistency. r²SCAN+rVV10's bare surface energies, as means over Wulff shapes, against 17 measured on oxides, nearly all by calorimetry on powders: 28% off on average (our mark is 25%), and 7 are too large in size; the changes between them are 79% off (mark 50%), and 37 of 49 go the right way. This missed our marks. The measurements disagree too: monoclinic ZrO2 has 3.45 J/m² by its heat of solution (Radha et al., 2009), and 1.93 by that of adsorbing water (Drazin and Castro, 2015). r²SCAN+rVV10's shifts of the outer atoms, against 18 from diffraction on TiO2, Al2O3, MgO and ZnO: 64% off on average (our mark is 40%), and 12 are too large in size; 16 of 18 have the right sign. This missed our marks. A search with twice the effort, from another seed, found a lower form, by over 0.02 J/m², in 0 of 40 bare films that keep their phase. The largest gain was 0.00 J/m², or 0% of their mean surface energy. The records give the forms so found, but a film with no such start may have missed as much."], "members": [{"member": "3 layers", "note": "It has left its phase, as it was cut."}, {"member": "4 layers", "note": "It has left its phase, as it was cut."}, {"member": "5 layers", "note": "A film that we count as having left this phase is 0.14 J/m² lower in r²SCAN+rVV10. Any faces with which it leaves its phase are passed over, so its faces needn't be those that it has at other thicknesses.", "r²SCAN+rVV10": 1.981, "r²SCAN": 1.73, "PBEsol": 1.607, "LDA": 1.839, "one-shot HSE06": 1.607, "HSE06": 1.603}, {"member": "6 layers", "note": "It has left its phase, as it was cut."}, {"member": "7 layers", "r²SCAN+rVV10": 1.85, "r²SCAN": 1.583, "PBEsol": 1.463, "LDA": 1.703, "one-shot HSE06": 1.442, "HSE06": 1.437}, {"member": "8 layers", "note": "It has left its phase, as it was cut."}, {"member": "10 layers", "note": "A film that we count as having left this phase is 0.30 J/m² lower in r²SCAN+rVV10. Any faces with which it leaves its phase are passed over, so its faces needn't be those that it has at other thicknesses.", "r²SCAN+rVV10": 1.978, "r²SCAN": 1.71, "PBEsol": 1.601, "LDA": 1.883, "one-shot HSE06": 1.585}, {"member": "12 layers", "note": "A film that we count as having left this phase is 0.15 J/m² lower in r²SCAN+rVV10. Any faces with which it leaves its phase are passed over, so its faces needn't be those that it has at other thicknesses.", "r²SCAN+rVV10": 1.856, "r²SCAN": 1.575, "PBEsol": 1.463, "LDA": 1.736, "one-shot HSE06": 1.429}, {"member": "16 layers", "r²SCAN+rVV10": 1.73, "r²SCAN": 1.435, "PBEsol": 1.322, "LDA": 1.587, "one-shot HSE06": 1.271}], "agreement": {"margin": 0.02, "all methods": {"on_each_member's_sign": {"agree": 5, "disagree": 0}, "on_each_pair's_order": {"agree": 8, "disagree": 1, "too_close_to_tell": 1}}, "r²SCAN against r²SCAN+rVV10": {"on_each_member's_sign": {"agree": 5, "disagree": 0}, "on_each_pair's_order": {"agree": 8, "disagree": 0, "too_close_to_tell": 2}, "mean_difference": -0.272, "mean_absolute_difference_as_percent_of_the_mean_size": 14.5, "mean_absolute_difference_in_changes_between_members_as_percent_of_their_mean_size": 16.2}, "PBEsol against r²SCAN+rVV10": {"on_each_member's_sign": {"agree": 5, "disagree": 0}, "on_each_pair's_order": {"agree": 8, "disagree": 0, "too_close_to_tell": 2}, "mean_difference": -0.388, "mean_absolute_difference_as_percent_of_the_mean_size": 20.6, "mean_absolute_difference_in_changes_between_members_as_percent_of_their_mean_size": 13.3}, "LDA against r²SCAN+rVV10": {"on_each_member's_sign": {"agree": 5, "disagree": 0}, "on_each_pair's_order": {"agree": 8, "disagree": 0, "too_close_to_tell": 2}, "mean_difference": -0.129, "mean_absolute_difference_as_percent_of_the_mean_size": 6.9, "mean_absolute_difference_in_changes_between_members_as_percent_of_their_mean_size": 20.2}, "one-shot HSE06 against r²SCAN+rVV10": {"on_each_member's_sign": {"agree": 5, "disagree": 0}, "on_each_pair's_order": {"agree": 8, "disagree": 0, "too_close_to_tell": 2}, "mean_difference": -0.412, "mean_absolute_difference_as_percent_of_the_mean_size": 21.9, "mean_absolute_difference_in_changes_between_members_as_percent_of_their_mean_size": 32.4}, "HSE06 against r²SCAN+rVV10": {"on_each_member's_sign": {"agree": 2, "disagree": 0}, "on_each_pair's_order": {"agree": 1, "disagree": 0}, "mean_difference": -0.396, "mean_absolute_difference_as_percent_of_the_mean_size": 20.6, "mean_absolute_difference_in_changes_between_members_as_percent_of_their_mean_size": 26.7}}}, {"quantity": "the film's energy over the compound's usual crystal, in meV per cation", "methods_and_checks": ["Single points, in VASP unless another code is named, on r²SCAN+rVV10 structures that the learned potential PET-MAD searched, at 0 K with static nuclei. One-shot HSE06 is HSE06's energy and levels on r²SCAN+rVV10's orbitals, without self-consistency. r²SCAN+rVV10's bare surface energies, as means over Wulff shapes, against 17 measured on oxides, nearly all by calorimetry on powders: 28% off on average (our mark is 25%), and 7 are too large in size; the changes between them are 79% off (mark 50%), and 37 of 49 go the right way. This missed our marks. The measurements disagree too: monoclinic ZrO2 has 3.45 J/m² by its heat of solution (Radha et al., 2009), and 1.93 by that of adsorbing water (Drazin and Castro, 2015). r²SCAN+rVV10's shifts of the outer atoms, against 18 from diffraction on TiO2, Al2O3, MgO and ZnO: 64% off on average (our mark is 40%), and 12 are too large in size; 16 of 18 have the right sign. This missed our marks. A search with twice the effort, from another seed, found a lower form, by over 0.02 J/m², in 0 of 40 bare films that keep their phase. The largest gain was 0.00 J/m², or 0% of their mean surface energy. The records give the forms so found, but a film with no such start may have missed as much."], "members": [{"member": "3 layers", "note": "It has left its phase, as it was cut.", "r²SCAN+rVV10": 1425.7, "r²SCAN": 1242.6, "PBEsol": 1173.0, "LDA": 1386.2, "one-shot HSE06": 1120.7, "HSE06": 1117.6}, {"member": "4 layers", "note": "It has left its phase, as it was cut.", "r²SCAN+rVV10": 1004.5, "r²SCAN": 875.5, "PBEsol": 796.6, "LDA": 908.1, "one-shot HSE06": 797.9, "HSE06": 793.4}, {"member": "5 layers", "note": "A film that we count as having left this phase is 0.14 J/m² lower in r²SCAN+rVV10. Any faces with which it leaves its phase are passed over, so its faces needn't be those that it has at other thicknesses.", "r²SCAN+rVV10": 1036.9, "r²SCAN": 941.8, "PBEsol": 872.5, "LDA": 958.6, "one-shot HSE06": 893.3, "HSE06": 890.5}, {"member": "6 layers", "note": "It has left its phase, as it was cut.", "r²SCAN+rVV10": 739.6, "r²SCAN": 651.7, "PBEsol": 594.8, "LDA": 669.4, "one-shot HSE06": 598.5, "HSE06": 595.2}, {"member": "7 layers", "r²SCAN+rVV10": 734.3, "r²SCAN": 666.5, "PBEsol": 614.5, "LDA": 673.0, "one-shot HSE06": 628.4, "HSE06": 625.9}, {"member": "8 layers", "note": "It has left its phase, as it was cut.", "r²SCAN+rVV10": 598.8, "r²SCAN": 533.5, "PBEsol": 487.6, "LDA": 542.7, "one-shot HSE06": 492.9, "HSE06": 490.1}, {"member": "10 layers", "note": "A film that we count as having left this phase is 0.30 J/m² lower in r²SCAN+rVV10. Any faces with which it leaves its phase are passed over, so its faces needn't be those that it has at other thicknesses.", "r²SCAN+rVV10": 581.6, "r²SCAN": 540.1, "PBEsol": 502.3, "LDA": 546.7, "one-shot HSE06": 519.2}, {"member": "12 layers", "note": "A film that we count as having left this phase is 0.15 J/m² lower in r²SCAN+rVV10. Any faces with which it leaves its phase are passed over, so its faces needn't be those that it has at other thicknesses.", "r²SCAN+rVV10": 482.8, "r²SCAN": 448.7, "PBEsol": 414.6, "LDA": 446.5, "one-shot HSE06": 428.8}, {"member": "16 layers", "r²SCAN+rVV10": 375.9, "r²SCAN": 353.4, "PBEsol": 324.4, "LDA": 342.2, "one-shot HSE06": 337.8}], "agreement": {"margin": 3.0, "all methods": {"on_each_member's_sign": {"agree": 9, "disagree": 0}, "on_each_pair's_order": {"agree": 34, "disagree": 2}}, "r²SCAN against r²SCAN+rVV10": {"on_each_member's_sign": {"agree": 9, "disagree": 0}, "on_each_pair's_order": {"agree": 34, "disagree": 2}, "mean_difference": -80.7, "mean_absolute_difference_as_percent_of_the_mean_size": 10.4, "mean_absolute_difference_in_changes_between_members_as_percent_of_their_mean_size": 15.4}, "PBEsol against r²SCAN+rVV10": {"on_each_member's_sign": {"agree": 9, "disagree": 0}, "on_each_pair's_order": {"agree": 34, "disagree": 2}, "mean_difference": -133.0, "mean_absolute_difference_as_percent_of_the_mean_size": 17.2, "mean_absolute_difference_in_changes_between_members_as_percent_of_their_mean_size": 20.8}, "LDA against r²SCAN+rVV10": {"on_each_member's_sign": {"agree": 9, "disagree": 0}, "on_each_pair's_order": {"agree": 34, "disagree": 2}, "mean_difference": -56.3, "mean_absolute_difference_as_percent_of_the_mean_size": 7.3, "mean_absolute_difference_in_changes_between_members_as_percent_of_their_mean_size": 6.9}, "one-shot HSE06 against r²SCAN+rVV10": {"on_each_member's_sign": {"agree": 9, "disagree": 0}, "on_each_pair's_order": {"agree": 34, "disagree": 2}, "mean_difference": -129.0, "mean_absolute_difference_as_percent_of_the_mean_size": 16.7, "mean_absolute_difference_in_changes_between_members_as_percent_of_their_mean_size": 25.2}, "HSE06 against r²SCAN+rVV10": {"on_each_member's_sign": {"agree": 6, "disagree": 0}, "on_each_pair's_order": {"agree": 14, "disagree": 1}, "mean_difference": -171.0, "mean_absolute_difference_as_percent_of_the_mean_size": 18.5, "mean_absolute_difference_in_changes_between_members_as_percent_of_their_mean_size": 24.6}}}, {"quantity": "the film's gap, in eV", "methods_and_checks": ["Single points, in VASP unless another code is named, on r²SCAN+rVV10 structures that the learned potential PET-MAD searched, at 0 K with static nuclei. One-shot HSE06 is HSE06's energy and levels on r²SCAN+rVV10's orbitals, without self-consistency. The crystals' ionisation energies in HSE06, one-shot or self-consistent, against 9 from photoemission on oxides and GaN: 7% off on average (our mark is 10%), and 3 are too large in size; the changes between them are 71% off (mark 50%), and 24 of 27 go the right way. This missed our marks. A search with twice the effort, from another seed, found a lower form, by over 0.02 J/m², in 0 of 40 bare films that keep their phase. The largest gain was 0.00 J/m², or 0% of their mean surface energy. The records give the forms so found, but a film with no such start may have missed as much. One-shot gaps are wider than self-consistent ones by 10% in TiO2, 32% in CeO2, and within 5% of them in our other compounds that had both."], "members": [{"member": "3 layers", "note": "It has left its phase, as it was cut.", "r²SCAN+rVV10": 4.82, "one-shot HSE06": 5.93, "HSE06": 5.8}, {"member": "4 layers", "note": "It has left its phase, as it was cut.", "r²SCAN+rVV10": 4.22, "one-shot HSE06": 5.4, "HSE06": 5.29}, {"member": "5 layers", "note": "A film that we count as having left this phase is 0.14 J/m² lower in r²SCAN+rVV10. Any faces with which it leaves its phase are passed over, so its faces needn't be those that it has at other thicknesses.", "r²SCAN+rVV10": 3.7, "one-shot HSE06": 4.79, "HSE06": 4.63}, {"member": "6 layers", "note": "It has left its phase, as it was cut.", "r²SCAN+rVV10": 4.25, "one-shot HSE06": 5.44, "HSE06": 5.32}, {"member": "7 layers", "r²SCAN+rVV10": 4.06, "one-shot HSE06": 5.14, "HSE06": 4.99}, {"member": "8 layers", "note": "It has left its phase, as it was cut.", "r²SCAN+rVV10": 4.26, "one-shot HSE06": 5.45, "HSE06": 5.31}, {"member": "10 layers", "note": "A film that we count as having left this phase is 0.30 J/m² lower in r²SCAN+rVV10. Any faces with which it leaves its phase are passed over, so its faces needn't be those that it has at other thicknesses.", "r²SCAN+rVV10": 3.88, "one-shot HSE06": 5.11}, {"member": "12 layers", "note": "A film that we count as having left this phase is 0.15 J/m² lower in r²SCAN+rVV10. Any faces with which it leaves its phase are passed over, so its faces needn't be those that it has at other thicknesses.", "r²SCAN+rVV10": 3.54, "one-shot HSE06": 4.69}, {"member": "16 layers", "r²SCAN+rVV10": 4.22, "one-shot HSE06": 5.37}], "agreement": {"margin": 0.05, "all methods": {"on_each_member's_sign": {"agree": 9, "disagree": 0}, "on_each_pair's_order": {"agree": 29, "disagree": 0, "too_close_to_tell": 7}}, "one-shot HSE06 against r²SCAN+rVV10": {"on_each_member's_sign": {"agree": 9, "disagree": 0}, "on_each_pair's_order": {"agree": 29, "disagree": 0, "too_close_to_tell": 7}, "mean_difference": 1.15, "mean_absolute_difference_as_percent_of_the_mean_size": 28.1, "mean_absolute_difference_in_changes_between_members_as_percent_of_their_mean_size": 14.2}, "HSE06 against r²SCAN+rVV10": {"on_each_member's_sign": {"agree": 6, "disagree": 0}, "on_each_pair's_order": {"agree": 12, "disagree": 0, "too_close_to_tell": 3}, "mean_difference": 1.01, "mean_absolute_difference_as_percent_of_the_mean_size": 23.8, "mean_absolute_difference_in_changes_between_members_as_percent_of_their_mean_size": 19.1}}}, {"quantity": "the crystal's ionisation energy through the film's faces, as their mean, in eV", "methods_and_checks": ["Single points, in VASP unless another code is named, on r²SCAN+rVV10 structures that the learned potential PET-MAD searched, at 0 K with static nuclei. One-shot HSE06 is HSE06's energy and levels on r²SCAN+rVV10's orbitals, without self-consistency. The crystals' ionisation energies in HSE06, one-shot or self-consistent, against 9 from photoemission on oxides and GaN: 7% off on average (our mark is 10%), and 3 are too large in size; the changes between them are 71% off (mark 50%), and 24 of 27 go the right way. This missed our marks. A search with twice the effort, from another seed, found a lower form, by over 0.02 J/m², in 0 of 40 bare films that keep their phase. The largest gain was 0.00 J/m², or 0% of their mean surface energy. The records give the forms so found, but a film with no such start may have missed as much. One-shot gaps are wider than self-consistent ones by 10% in TiO2, 32% in CeO2, and within 5% of them in our other compounds that had both."], "members": [{"member": "3 layers", "note": "It has left its phase, as it was cut."}, {"member": "4 layers", "note": "It has left its phase, as it was cut."}, {"member": "5 layers", "note": "A film that we count as having left this phase is 0.14 J/m² lower in r²SCAN+rVV10. Any faces with which it leaves its phase are passed over, so its faces needn't be those that it has at other thicknesses.", "r²SCAN+rVV10": 6.19, "one-shot HSE06": 6.9, "HSE06": 6.84}, {"member": "6 layers", "note": "It has left its phase, as it was cut."}, {"member": "7 layers", "r²SCAN+rVV10": 6.19, "one-shot HSE06": 6.89, "HSE06": 6.84}, {"member": "8 layers", "note": "It has left its phase, as it was cut."}, {"member": "10 layers", "note": "A film that we count as having left this phase is 0.30 J/m² lower in r²SCAN+rVV10. Any faces with which it leaves its phase are passed over, so its faces needn't be those that it has at other thicknesses.", "r²SCAN+rVV10": 7.2, "one-shot HSE06": 7.91}, {"member": "12 layers", "note": "A film that we count as having left this phase is 0.15 J/m² lower in r²SCAN+rVV10. Any faces with which it leaves its phase are passed over, so its faces needn't be those that it has at other thicknesses.", "r²SCAN+rVV10": 6.69, "one-shot HSE06": 7.39}, {"member": "16 layers", "r²SCAN+rVV10": 6.2, "one-shot HSE06": 6.91}], "agreement": {"margin": 0.05, "all methods": {"on_each_member's_sign": {"agree": 5, "disagree": 0}, "on_each_pair's_order": {"agree": 7, "disagree": 0, "too_close_to_tell": 3}}, "one-shot HSE06 against r²SCAN+rVV10": {"on_each_member's_sign": {"agree": 5, "disagree": 0}, "on_each_pair's_order": {"agree": 7, "disagree": 0, "too_close_to_tell": 3}, "mean_difference": 0.706, "mean_absolute_difference_as_percent_of_the_mean_size": 10.9, "mean_absolute_difference_in_changes_between_members_as_percent_of_their_mean_size": 1.2}, "HSE06 against r²SCAN+rVV10": {"on_each_member's_sign": {"agree": 2, "disagree": 0}, "on_each_pair's_order": {"agree": 0, "disagree": 0, "too_close_to_tell": 1}, "mean_difference": 0.65, "mean_absolute_difference_as_percent_of_the_mean_size": 10.5, "mean_absolute_difference_in_changes_between_members_as_percent_of_their_mean_size": null}}}, {"quantity": "the mean surface stress, in N/m", "methods_and_checks": ["Single points, in VASP unless another code is named, on r²SCAN+rVV10 structures that the learned potential PET-MAD searched, at 0 K with static nuclei. One-shot HSE06 is HSE06's energy and levels on r²SCAN+rVV10's orbitals, without self-consistency. It hasn't been checked against measurements. A search with twice the effort, from another seed, found a lower form, by over 0.02 J/m², in 0 of 40 bare films that keep their phase. The largest gain was 0.00 J/m², or 0% of their mean surface energy. The records give the forms so found, but a film with no such start may have missed as much."], "members": [{"member": "3 layers", "note": "It has left its phase, as it was cut."}, {"member": "4 layers", "note": "It has left its phase, as it was cut."}, {"member": "5 layers", "note": "A film that we count as having left this phase is 0.14 J/m² lower in r²SCAN+rVV10. Any faces with which it leaves its phase are passed over, so its faces needn't be those that it has at other thicknesses.", "r²SCAN+rVV10": 3.68}, {"member": "6 layers", "note": "It has left its phase, as it was cut."}, {"member": "7 layers", "r²SCAN+rVV10": 2.75}, {"member": "8 layers", "note": "It has left its phase, as it was cut."}, {"member": "10 layers", "note": "A film that we count as having left this phase is 0.30 J/m² lower in r²SCAN+rVV10. Any faces with which it leaves its phase are passed over, so its faces needn't be those that it has at other thicknesses.", "r²SCAN+rVV10": 5.74}, {"member": "12 layers", "note": "A film that we count as having left this phase is 0.15 J/m² lower in r²SCAN+rVV10. Any faces with which it leaves its phase are passed over, so its faces needn't be those that it has at other thicknesses.", "r²SCAN+rVV10": 3.71}, {"member": "16 layers", "r²SCAN+rVV10": 1.96}]}]}